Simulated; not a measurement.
{"formula": "Rh2Te2BrCl", "space_group": "Cm", "property": "effective masses", "method": {"name": "r²SCAN+rVV10 without spin–orbit coupling or phonons, as the bare bands' conductivity masses, averaged over each edge's carriers at 300 K", "program": "The DFT code and BoltzTraP2 26.3.1", "known_error": "We have no test on the edges of a gap that may lie between d levels, whose masses depend strongly on the functional."}, "notes": ["The layers lie in the bc plane.", "A carrier's mass is the harmonic mean over directions.", "The distance to the next band is the least at one k-point, among the states within 0.1 eV of the edge.", "Spin–orbit coupling on its heavy atoms can change the masses markedly.", "Coordinates of k are in the reciprocal axes of the conventional cell."], "caution": "Some of these results are doubtful; see the notes after them.", "values": {"electron_mass_mₑ": 0.49, "electron_masses_by_direction_mₑ": {"normal to the ab plane": 0.4, "along b": 0.41, "along a": 0.82}, "electron_mass_within_layers_mₑ": 0.43, "electron_density_of_states_mass_mₑ": 1.6, "effective_density_of_conduction_states_at_300_K_per_cm3": 5e+19, "conduction_bottom_at": "near k = (0.37, 0.27, 0.32)", "distance_to_the_next_conduction_band_eV": 0.42, "hole_mass_mₑ": 1.3, "hole_masses_by_direction_mₑ": {"at 3° from a": 0.64, "along b": 2.2, "at 3° from the normal to the ab plane": 3.2}, "hole_mass_within_layers_mₑ": 1.8, "hole_density_of_states_mass_mₑ": 2.0, "effective_density_of_valence_states_at_300_K_per_cm3": 7.2e+19, "valence_top_at": "zone-boundary point k = (1, 0, −0.5)", "distance_to_the_next_valence_band_eV": 0.46}, "structure": {"cell": {"a": 13.213, "b": 3.697, "c": 6.727, "beta": 117.88}, "sites": [["Rh", "2a", 0, 0, 0], ["Rh", "2a", 0.5026, 0, 0.4986], ["Te", "2a", 0.1142, 0, 0.7788], ["Te", "2a", 0.3867, 0, 0.7195], ["Br", "2a", 0.6283, 0, 0.2906], ["Cl", "2a", 0.8872, 0, 0.2185]], "relaxed_in": "r²SCAN+rVV10", "starting_structure": "a calculated one from the Open Quantum Materials Database"}, "ground_state": {"method": "r²SCAN+rVV10", "program": "dft", "energy_above_hull_meV_per_atom": 3, "magnetic_order": "none"}, "notes_on_the_results": {"notes": ["The gap of these bands, 0.80 eV, is well under HSE06's with spin–orbit coupling, 1.45, but HSE06 can overstate the gaps of such compounds, so either may be the nearer.", "The remaining notes are on the crystal's structure and ground state.", "In our tests on compounds of Rh, Ir, Pd, Pt or Au with oxygen or a halogen, so narrow a gap in r²SCAN+rVV10 was typically 45 to 65% narrower than HSE06's, which may itself be too wide."]}, "run_times": {"this_property": ["r²SCAN+rVV10 single point with band energies, 5 runs (6 atoms, 200 k-points): from 11 s (bands at 249 k-points) to 21 s (bands at 320 k-points) on 16 vCPUs (Intel Xeon), summing to 76 s.", "r²SCAN+rVV10 single point with band energies (6 atoms, 200 k-points, bands at 1 k-point): 8 s on 4 vCPUs (AMD EPYC).", "BoltzTraP2, band interpolation and Boltzmann transport (6 atoms, 3 bands, 610 irreducible k-points): 8 s on 4 vCPUs (AMD EPYC).", "Together these used 21 vCPU-minutes."]}}